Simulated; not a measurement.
{"formula": "MoIr2", "space_group": "Pnma", "property": "electric field gradients and quadrupole couplings", "method": {"name": "r²SCAN", "program": "dft", "known_error": "These runs use's own PAW data, which differ from the ground state's."}, "notes": ["The gradients are for atoms at rest. Vzz is the tensor's principal value of largest size. A coupling is the size of eQVzz/h, for the isotope's tabulated quadrupole moment Q (Stone, IAEA, INDC(NDS)-0833, 2021). A site's number counts its element's sites in the structure's order.", "Spin–orbit coupling is left out, which can move the gradients at and beside Ir. In our tests it moved some heavy elements' by next to nothing, and Bi's in Bi₂Se₃ by over half."], "caution": "Some of these results are doubtful; see the notes after them.", "structure": {"cell": {"a": 4.782, "b": 4.375, "c": 8.335}, "sites": [["Mo", "4c", 0.1695, 0.25, 0.1579], ["Ir", "4c", 0.1597, 0.25, 0.829], ["Ir", "4c", 0.1662, 0.25, 0.4947]], "relaxed_in": "r²SCAN", "starting_structure": "a calculated one from the Alexandria database"}, "values": {"sites": {"Mo": {"Vzz_1e21_V_per_m2": -2.25, "asymmetry": 0.68, "isotope": "95Mo", "quadrupole_coupling_size_MHz": 1.2, "highest_NQR_line_MHz": 0.334}, "Ir1": {"Vzz_1e21_V_per_m2": -7.93, "asymmetry": 0.46, "Vzz_axis": "along b", "isotope": "191Ir", "quadrupole_coupling_size_MHz": 157, "highest_NQR_line_MHz": 80.9}, "Ir2": {"Vzz_1e21_V_per_m2": 7.06, "asymmetry": 0.16, "Vzz_axis": "along its bonds to Ir and Mo", "isotope": "191Ir", "quadrupole_coupling_size_MHz": 139, "highest_NQR_line_MHz": 69.9}}}, "ground_state": {"method": "r²SCAN", "program": "dft", "energy_above_hull_meV_per_atom": 0, "magnetic_order": "none"}, "notes_on_the_results": {"notes": ["By Löwdin's projections in the DFT code, Ir1's d orbitals hold 7.85 electrons, and dxy + dx²−y² − (dxz + dyz)/2 − dz² is +0.01, with z along the axis of Vzz; Ir2's d orbitals hold 7.85 electrons, and dxy + dx²−y² − (dxz + dyz)/2 − dz² is +0.01, with z along the axis of Vzz. These counts move charge from anions to cations, so they compare only between sites with like neighbours, and to about 0.03 electron. A positive imbalance makes Vzz more positive, but uneven p orbitals, which aren't counted, often outweigh it.", "The gradient at Ir1 and Ir2 is less sure than the known error says.", "At Mo, a coarser mesh of k-points may change the gradient by up to a quarter, or by 0.04 × 10²¹ V/m² where it is small."]}, "run_times": {"this_property": ["r²SCAN single point with electric field gradients (12 atoms, 1,056 k-points): 2.1 min on 4 vCPUs (Intel Xeon).", "r²SCAN single point with electric field gradients on a coarser k-mesh as a check (12 atoms, 540 k-points): 38 s on 4 vCPUs (Intel Xeon).", "r²SCAN single point (12 atoms, 540 k-points): 11 s on 16 vCPUs (AMD EPYC).", "Together these used 14 vCPU-minutes."]}}